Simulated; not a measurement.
{"formula": "Sr6CaHf(BO3)6", "space_group": "R-3", "property": "point defect", "of": {"defect": "O vacancy", "site": ["O", "18f", 0.0068, 0.2641, 0.1906]}, "method": {"name": "HSE06 supercell at one k-point, with the atoms held where r²SCAN left them after a search in PBEsol, and corrected for its size", "program": "VASP 6.6.1, with our DFT code for the band gap and the permittivities, and pydefect 0.10.1 for the correction", "known_error": "Seven anion vacancies' levels were 0.5 eV from measured ones on average."}, "notes": ["Charges from +2 to −2 were calculated, in a supercell of 128 atoms whose images lie 12.3 Å apart. There, at one mean-value k-point, away from Γ, VASP relaxed twelve defect structures with PBEsol, and then, with r²SCAN, the best at each charge that the defect held. A relaxation stops, often at its first step in the second functional, once it is predicted to gain under 4 meV more in the first or 8 meV in the second, and that gain is counted. One that runs out of steps may have up to 50 meV left. The size correction (after Kumagai and Oba) uses a static permittivity of 11.5 to 11.7 by axis. Of three sites it is on the one that is lowest at a charge of +2, by 0.93 and 1.20 eV in PBEsol. Its other charges were started only there, and on another site its levels may differ.", "The remaining notes are on the crystal's structure and ground state.", "The gap in r²SCAN is typically 20 to 30% too narrow, by our tests."], "caution": "Some of these results are doubtful; see the notes after them.", "structure": {"cell": {"a": 12.291, "c": 9.325}, "sites": [["Sr", "18f", 0.0362, 0.4666, 0.3128], ["Ca", "3a", 0, 0, 0], ["Hf", "3b", 0, 0, 0.5], ["B", "18f", 0.0597, 0.1961, 0.2376], ["O", "18f", 0.0068, 0.2641, 0.1906], ["O", "18f", 0.0345, 0.8669, 0.1538], ["O", "18f", 0.0437, 0.1587, 0.3825]], "relaxed_in": "r²SCAN", "starting_structure": "a calculated one from the Materials Cloud three-dimensional crystals database, as copied in the data set Massive Atomic Diversity"}, "values": {"host_band_gap_eV": 6.46, "stable_charges": [2, 0, -1, -2], "transition_levels": [{"charges": "+2/0", "above_valence_band_eV": 3.96, "below_conduction_band_eV": 2.5}, {"charges": "0/-1", "above_valence_band_eV": 5.94, "below_conduction_band_eV": 0.52}, {"charges": "-1/-2", "above_valence_band_eV": 6.26, "below_conduction_band_eV": 0.2}]}, "ground_state": {"method": "r²SCAN", "program": "our DFT code", "energy_above_hull_meV_per_atom": 0, "magnetic_order": "none"}, "notes_on_the_results": {"notes": ["VASP then ran HSE06 on five of the defect's structures and on the perfect cell, with the atoms held. Those are the states that were stable in r²SCAN or might become so, and the hybrid hasn't tested any other charge. The valence-band top is the perfect cell's highest level, moved by r²SCAN's step from its k-point to the true top, and the gap of 6.5 eV is HSE06's by our DFT code. These values leave out spin–orbit coupling, which narrows the ground state's gap by 0.03 eV.", "As the Fermi level rises through the gap, the defect's charge goes from +2 to 0, then −1, then −2. (+2/0) lies 3.96 eV above the valence-band top and 2.50 eV below the conduction-band bottom. It takes more than one electron at once (negative U), and there the charge +1 lies 0.42 eV higher. (0/−1) lies 5.94 eV above the valence-band top and 0.52 eV below the conduction-band bottom. (−1/−2) lies 6.26 eV above the valence-band top and 0.20 eV below the conduction-band bottom.", "Counting from the valence-band top, the study from r²SCAN's energies, in the same gap, has (+2/0) at 3.85 eV; (0/−1) at 5.86 eV; (−1/−2) at 6.24 eV.", "At a charge of +2, its nearest B (at first 1.36 Å away) moves about 0.6 Å outwards. At a charge of 0, its nearest B (at first 1.36 Å away) moves about 0.15 Å inwards. At a charge of −1, with one unpaired electron and 52% of the atoms' spin on one B and one Hf, its nearest B (at first 1.36 Å away) moves about 0.2 Å inwards. At a charge of −2, its nearest B (at first 1.36 Å away) moves about 0.1 Å inwards.", "That near the conduction-band bottom, and at so high a charge, (−1/−2) may not lie in the gap at all, given the error of the correction for the cell's size.", "In the study in r²SCAN, the last electron at a charge of −1 and −2 is bound hardly more deeply, if at all, than one that traps itself in the perfect crystal, which gains 1.00 eV with its self-interaction avoided. So it may belong or pass to the host, and those charges may not be stable. HSE06 often makes so wide a gap too narrow, by a few tenths of an eV or, in the widest, by over 2 eV, so levels may lie further from one edge or both than is given, and one just inside the true gap may be missed."]}, "run_times": {"this_property": ["Our DFT code, HSE06 single point with band energies (32 atoms, 3×3×3 k-mesh, bands at 1 k-point): 1.8 min on 16 vCPUs (AMD EPYC).", "Our DFT code, r²SCAN single point with band energies (32 atoms, 54 k-points, bands at 4 k-points): 8 s on 16 vCPUs (AMD EPYC).", "Our DFT code, r²SCAN DFPT Γ-point phonons, permittivity and Born charges with their ground state (32 atoms, 3×3×3 k-mesh, further k-points of its own for the field's response): 65 s on 16 vCPUs (AMD EPYC).", "pydefect, finite-size charge corrections, 18 runs: 2 to 4 s each on 4 vCPUs, summing to 44 s.", "Its runs, timed or not, include those on the perfect crystal, and the semilocal search for the defect's structures."]}}